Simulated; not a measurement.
{"formula": "CuGaO2", "space_group": "R-3m", "property": "a first look at the phonon spectrum and its stability", "method": {"name": "harmonic phonons in a learned potential, starting from the crystal as relaxed in r²SCAN", "program": "the learned potential PET-OMAD", "settings": {"potential": "PET-OMAD"}, "run_in": "PET-OMAD", "by_quantity": ["standard entropy: PET-OMAD, harmonic, on a structure that the potential relaxed and DFT didn't, at 298 K", "heat capacity: PET-OMAD, harmonic, at constant volume, on a structure that the potential relaxed and DFT didn't, at 298 K", "highest phonon at Γ without LO–TO splitting: PET-OMAD, harmonic, on a structure that the potential relaxed and DFT didn't"], "in_general": "The potential, and not DFT, relaxes the crystal. Force constants come from moving each atom in a supercell. A potential has no electric fields or spins, so the LO–TO splitting is missing. In PET-MAD, 14 of 217 non-magnetic crystals known at room temperature have imaginary modes, and nine in ten of the stable ones' entropies lie within 8% of measured ones (CRC Handbook; Robie and Hemingway, 1995). The potential gives the forces, and no DFT is run. Our own scripts relax the crystal, and find the force constants and frequencies at the calculated wavevectors. phonopy interpolates, and the scripts sum over its modes."}, "notes": ["Dispersion: every mode's frequency in cm⁻¹ along three lines from Γ, in the reciprocal axes of the conventional cell, up to the wave that doubles the primitive cell. A point with * is interpolated."], "structure": {"cell": {"a": 2.966, "c": 17.148}, "sites": [["Cu", "3a", 0, 0, 0], ["Ga", "3b", 0, 0, 0.5], ["O", "6c", 0, 0, 0.1079]], "relaxed_in": "r²SCAN", "starting_structure": "a calculated one from the Materials Project"}, "values": {"has_no_imaginary_phonon_by_a_learned_potential": true, "lowest_optical_phonon_at_Γ_(negative_if_imaginary)_by_a_learned_potential_in_cm⁻¹": 122, "highest_phonon_at_Γ_without_the_LO_shift_by_a_learned_potential_in_cm⁻¹": 696, "lowest_phonon_among_the_waves_that_double_the_cell_(negative_if_imaginary)_by_a_learned_potential_in_cm⁻¹": 45, "most_imaginary_phonon_(negative_or_0_if_there_is_none)_by_a_learned_potential_in_cm⁻¹": 0, "top_of_the_phonon_spectrum_by_a_learned_potential_in_cm⁻¹": 745, "mean_phonon_frequency_by_a_learned_potential_in_cm⁻¹": 336, "ratio_of_the_lowest_phonon_gap's_upper_edge_to_its_lower_(1_if_there_is_no_gap)_by_a_learned_potential": 1.13, "zero-point_energy_by_a_learned_potential_in_meV_per_atom": 62.5, "vibrational_entropy_at_298_K_by_a_learned_potential_in_J/(K·mol_of_atoms)": 21.8, "harmonic_heat_capacity_at_298_K_by_a_learned_potential_in_J/(K·mol_of_atoms)": 19.5}, "notes_on_the_results": {"notes": ["Harmonic phonons in the learned potential PET-OMAD, which learned PBEsol, from moving each atom in a supercell at least 11 Å across. The potential itself relaxed the crystal, to 10.90 Å³ per atom, and every value here is for that structure, which DFT didn't relax. The potential has no electric fields, so a polar insulator's LO–TO splitting is missing, and the top of its spectrum may be too low.", "Stability: no mode is imaginary at the wavevectors that were calculated, and the interpolation finds none between them, though it can miss a weak instability to a uniform strain.", "At Γ the optical modes are at 122 (×2), 342, 354 (×2), 375 (×2), 618 and 696 cm⁻¹. The whole spectrum's top is 745 cm⁻¹.", "On the zone's boundary, where a wave doubles the cell, the lowest mode at each point is 45 cm⁻¹ at q = (0, 1/2, 1), 46 cm⁻¹ at q = (0, 0, 3/2) and 68 cm⁻¹ at q = (1/2, 0, 1/2). The softest has 90% of its kinetic energy on Cu, and moves the atoms mostly perpendicular to c. Cu moves furthest. Here q is in the reciprocal axes of the conventional cell.", "Branches, with each element's share of their kinetic energy: 10 from 0 to 534 cm⁻¹ (42% O, 30% Ga, 29% Cu); 2 from 601 to 745 cm⁻¹ (92% O). The gap between them is 67 cm⁻¹ wide, and the frequency of its upper edge is 1.13 times that of its lower edge.", "The mean frequency is 336 cm⁻¹. By element it is 156 for Cu, 230 for Ga and 479 for O. At 298 K the root-mean-square displacement along one axis, averaged over all directions, is 0.118 Å for Cu, 0.071 Å for Ga and 0.076 Å for O.", "The zero-point energy is 62.5 meV per atom, and the vibrational free energy, with it, is 30 meV per atom at 298 K, −64 at 600 K and −244 at 1000 K. At 298 K the entropy is 21.8 and the heat capacity at constant volume 19.5 J/(K·mol of atoms), which is 78% of 3R. These leave out anharmonicity, thermal expansion and any part of the electrons or spins.", "Along (ζ, 0, 0), ζ = 0: 0 (×3), 122 (×2), 342, 354 (×2), 375 (×2), 618, 696; ζ = 3/8*: 75, 89, 119, 172, 242, 314, 356, 433, 456, 528, 631, 659; ζ = 3/4: 83, 89, 135, 159, 231, 274, 357, 411, 424, 490, 611, 708; ζ = 9/8*: 69, 83, 108, 133, 173, 290, 343, 394, 394, 421, 640, 728; ζ = 3/2: 45, 98, 148, 180, 219, 337, 360, 449, 483, 485, 609, 681.", "Along (ζ, ζ, 0), ζ = 0: as above; ζ = 1/6*: 80, 86, 87, 170, 252, 275, 388, 390, 448, 527, 624, 666; ζ = 1/4: 78, 84, 131, 206, 253, 302, 415, 421, 459, 512, 640, 647; ζ = 1/3*: 69, 81, 152, 202, 281, 293, 427, 438, 453, 500, 629, 659; ζ = 1/2: 45, 98, 148, 180, 219, 337, 360, 449, 483, 485, 609, 681.", "Along (0, 0, ζ), ζ = 0: as above; ζ = 3/8*: 14 (×2), 68, 118 (×2), 334, 355 (×2), 375 (×2), 625, 705; ζ = 3/4*: 29 (×2), 110 (×2), 132, 313, 357 (×2), 374 (×2), 645, 724; ζ = 9/8*: 41 (×2), 100 (×2), 189, 282, 358 (×2), 373 (×2), 667, 740; ζ = 3/2: 46 (×2), 95 (×2), 229, 250, 358 (×2), 373 (×2), 677, 745."]}, "run_times": {"this_calculation": ["The learned potential PET-OMAD, relaxation, and finite-displacement phonons in a supercell (128 atoms, 24 displacements): 20 s on 4 vCPUs (AMD EPYC).", "phonopy, phonon spectrum and thermal properties from given force constants (4 atoms): 2 s on 4 vCPUs (Intel Xeon).", "phonopy, phonon dispersion from given force constants (4 atoms): 2 s on 4 vCPUs (Intel Xeon).", "Together these used 96 vCPU-seconds."]}}